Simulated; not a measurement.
{"formula": "Rb2ZrS4", "space_group": "Pbca", "property": "refractive index and optical absorption", "method": {"name": "r²SCAN+rVV10 by independent particles, moved to HSE06's gap, without excitons, local fields, phonons or spin–orbit coupling", "program": "dft", "known_error": "In our tests on 54 crystals with direct gaps over 1.2 eV, it missed the refractive index measured below the gap by 3% on average, while Abbe numbers were about a quarter too high, and absorption near the edge was often only half the measured."}, "notes": ["The onsets share the error of HSE06's gap. In our tests on 150 semiconductors to which it gave 1 to 4 eV, HSE06 missed the measured gap by 0.3 eV on average, and was up to about 1 eV too narrow in ionic ones.", "The remaining notes are on the crystal's structure and ground state.", "The gap in r²SCAN+rVV10 is typically 20 to 30% too narrow, by our tests."], "values": {"refractive_index_at_long_wavelengths": 2.19, "electronic_permittivity": 4.81, "refractive_index_at_589_nm": 2.35, "refractive_index_at_589_nm_by_polarisation": {"along a": 2.47, "along b": 2.32, "along c": 2.24}, "birefringence_at_long_wavelengths": 0.144, "birefringence_at_589_nm": 0.226, "abbe_number": 7.8, "onset_of_direct_absorption_at_1_per_μm_eV": 2.85, "onset_above_band_gap_eV": 0.01, "onset_of_direct_absorption_at_10_per_μm_eV": 2.91, "direct_absorption_at_589_nm_per_μm": 0, "efficiency_of_an_ideal_solar_cell_0.5_μm_thick_by_direct_absorption_percent": 6.4}, "structure": {"cell": {"a": 6.737, "b": 23.548, "c": 9.763}, "sites": [["Rb", "8c", 0.0445, 0.1983, 0.0658], ["Rb", "8c", 0.1923, 0.5348, 0.3562], ["Zr", "8c", 0.038, 0.1315, 0.6722], ["S", "8c", 0.0489, 0.159, 0.4141], ["S", "8c", 0.1295, 0.5878, 0.0416], ["S", "8c", 0.1485, 0.5676, 0.669], ["S", "8c", 0.2221, 0.7041, 0.765]], "relaxed_in": "r²SCAN+rVV10", "starting_structure": "a calculated one from the Materials Project"}, "ground_state": {"method": "r²SCAN+rVV10", "program": "dft", "energy_above_hull_meV_per_atom": 0, "magnetic_order": "none"}, "notes_on_the_results": {"notes": ["Every transition is moved up by 0.60 eV, which makes the least direct gap 2.85 eV, as in HSE06. That is also its band gap.", "The transition across r²SCAN+rVV10's least direct gap, at Γ, is weak: its Kane energy 2|p|²/m is 0.72 eV, as a mean over polarisations (2.1 along a, 0.01 along b and 0.00 along c). Several states lie at each end, and the Kane energy is summed over those at one end. The first transition at that point whose mean Kane energy is 1 eV or more lies 0.15 eV higher. But absorption is strong just above that gap, so the transition across the least direct gap doesn't describe the edge.", "Some polarisation reaches 1 per μm at 2.85 eV, and at 3.01 eV all of them do, a spread of 0.17 eV. By axis, it is first reached at 2.85 eV along a, 2.99 eV along b and 3.01 eV along c.", "Up to 10 eV, the mean ε₂, smoothed by 0.1 eV, has peaks of 4.4 at 4.0 eV, 5.1 at 6.4 eV and 6.8 at 7.8 eV.", "Sunlight (AM1.5G) offers 2.8 mA/cm² above the band gap of 2.85 eV, of which a film 500 nm thick on a mirror, with no reflection at its front, absorbs 2.7. With only the radiative loss of a perfect absorber with that gap, a film's efficiency would be 6.4%."]}, "run_times": {"this_property": ["HSE06 single point with band energies (56 atoms, 4 k-points, bands at 7 k-points): 59 s on 32 vCPUs (AMD EPYC).", "r²SCAN+rVV10 single point with independent-particle optics (56 atoms, 12 k-points, 6-point k-mesh for the optics, 530 bands, k·p interpolation between the k-points): 1.9 min on 16 vCPUs (AMD EPYC).", "r²SCAN+rVV10 single point with independent-particle optics (56 atoms, 12 k-points, 1 k-point for the optics, 140 empty bands): 64 s on 16 vCPUs (AMD EPYC).", "Together these used 79 vCPU-minutes."]}}